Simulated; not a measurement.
{"formula": "Y3Rh9Sn3Si2", "space_group": "P-62m", "property": "orbital make-up of the electronic states", "method": {"name": "r²SCAN, with Löwdin's projections of the states", "program": "our DFT code", "known_error": "In our tests on 61 crystals, our DFT code and VASP agreed within 0.05 eV on a centre and 1 point on a share nine times in ten, but another choice of orbitals often changes a share by 10 to 60% of itself, and typically moves a centre by 0.1 eV, or by 0.3 for an early metal's d and 0.7 for a metal's p."}, "notes": ["Our DFT code projects the states on free atoms' orbitals, made orthogonal by Löwdin's method, and our own script averages over energy, so counts and shares are approximate.", "A shell's centre is the mean energy of the middle 80% of its filled states, over all its element's atoms, and its marks are the means around their 10% and 90% points. Its count includes its share of the bonds, so a formally empty shell has one too.", "Energies are from the Fermi level, and states are counted down to −12 eV, or −17 for Y 4d, Sn 5s, Sn 5p and Si 3p. A shell may have gaps between its marks, so its centre is a mean and needn't be a level. Weight in a distant band can pull a mark far out, and the centre too.", "Densities of states are of both spins, and are converged to about 5%, except beside narrow peaks and in dips. Those at the Fermi level are averaged over about 0.1 eV, so beside a steep edge they take in its tail.", "The rest of the states lies in shells that aren't named, such as most elements' outer s, or in no orbital, as between the atoms. Most metals' empty p shells aren't projected on, so their neighbours' counts and shares take in part of that weight.", "The d shell of Y is wide enough to take in part of the neighbours' states, so its weight in the filled states and at the Fermi level can be too high.", "These states are calculated without spin–orbit coupling, which would split Sn 5p."], "values": {"filled_shells": {"Y 4d": {"electrons_per_atom": 2.0, "centre_eV": -3.01, "lower_mark_eV": -6.7, "upper_mark_eV": -0.9}, "Rh 4d": {"electrons_per_atom": 8.4, "centre_eV": -2.84, "lower_mark_eV": -4.9, "upper_mark_eV": -1.3}, "Sn 5s": {"electrons_per_atom": 1.3, "centre_eV": -8.56, "lower_mark_eV": -9.9, "upper_mark_eV": -4.8}, "Sn 5p": {"electrons_per_atom": 2.7, "centre_eV": -3.84, "lower_mark_eV": -6.1, "upper_mark_eV": -1.1}, "Si 3p": {"electrons_per_atom": 2.7, "centre_eV": -4.53, "lower_mark_eV": -6.1, "upper_mark_eV": -1.6}}, "states_at_the_fermi_level_per_eV_per_atom": 0.18, "mean_states_per_eV_per_atom_in_ranges_from_the_fermi_level": {"−1.5 to 0 eV": 0.61, "−0.3 to 0 eV": 0.17, "0 to 0.3 eV": 0.29, "0 to 1.5 eV": 0.54}, "shares_at_the_fermi_level_percent": {"Rh 4d": 49, "Y 4d": 13, "Sn 5p": 11, "Si 3p": 6, "Sn 5s": 4, "the rest": 17}, "states_at_the_fermi_level_per_eV_per_atom_of_its_element": {"Y 4d": 0.14, "Rh 4d": 0.17, "Sn 5s": 0.042, "Sn 5p": 0.12, "Si 3p": 0.092}}, "structure": {"cell": {"a": 9.755, "c": 3.484}, "sites": [["Y", "3f", 0.3989, 0, 0], ["Rh", "3g", 0.1636, 0, 0.5], ["Rh", "6k", 0.1847, 0.7018, 0.5], ["Sn", "3f", 0.7596, 0, 0], ["Si", "2c", "1/3", "2/3", 0]], "relaxed_in": "r²SCAN", "starting_structure": "a calculated one from the Materials Cloud three-dimensional crystals database, as copied in the data set Massive Atomic Diversity"}, "ground_state": {"method": "r²SCAN", "program": "our DFT code", "energy_above_hull_meV_per_atom": 0, "magnetic_order": "none"}, "notes_on_the_results": {"notes": ["Within 1.5 eV of the Fermi level the density of states, per eV and atom and averaged over about 0.1 eV, is highest (1.58) at the lower end of that range. Within 1.5 eV of the Fermi level it is lowest (0.15) at −0.10 eV."]}, "run_times": {"this_property": ["Our DFT code, r²SCAN single point with density of states (17 atoms, 250 k-points, 1,216-point k-mesh for the density of states): 55 s on 16 vCPUs (AMD EPYC)."]}}